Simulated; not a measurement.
{"formula": "GaAlP2", "space_group": "I-42d", "property": "point defect", "of": {"defect": "P vacancy"}, "method": {"name": "r²SCAN supercell at one k-point, searched from several starting structures in PBEsol, corrected for its size, and set against HSE06's band edges", "program": "VASP 6.6.1, with our DFT code for the band edges and the permittivity, and pydefect 0.10.1 for the correction", "known_error": "Seven anion vacancies' levels were 0.6 eV from measured ones on average; formation energies were 0.5 eV off for Schottky and Frenkel pairs, nearly all in halides, and a like calculation of neutral oxygen vacancies was 0.8 eV off."}, "notes": ["The remaining notes are on the crystal's structure and ground state.", "The gap in r²SCAN is typically 20 to 30% too narrow, by our tests."], "caution": "Some of these results are doubtful; see the notes after them.", "values": {"host_band_gap_eV": 2.28, "stable_charges": [3, 1, -1], "further_charges_may_be_stable": true, "transition_levels": [{"charges": "+3/+1", "above_valence_band_eV": 0.27, "below_conduction_band_eV": 2.01}, {"charges": "+1/-1", "above_valence_band_eV": 1.45, "below_conduction_band_eV": 0.83}], "formation_energy_with_fermi_level_at_valence_band_top_eV": {"+3": 1.26, "+2": 1.54, "+1": 1.81, "0": 3.26, "-1": 4.71, "-2": 7.08, "-3": 9.47}, "formation_energy_with_fermi_level_in_mid_gap_eV": 2.95, "growth_for_these_energies": {"favours_the_defect": "most", "chemical_potentials_from_elements_at_0_K_eV": {"P": -1.05}, "in_equilibrium_with": ["elemental Ga", "solid GaP from the Materials Project"]}, "opposite_growth": {"chemical_potentials_from_elements_at_0_K_eV": {"P": 0.0}, "in_equilibrium_with": ["elemental P"], "adds_to_formation_energy_eV": 1.05}, "capture_of_a_carrier": {"charge_before": -1, "captures": "hole", "zero_phonon_line_eV": 1.45, "relaxation_energy_eV": 0.53, "mean_phonon_energy_meV": 22, "huang_rhys_factor": 23.7, "classical_barrier_to_nonradiative_capture_eV": 0.4, "emission_peak_if_radiative_eV": 0.92, "emission_width_at_300_K_eV": 0.4}}, "structure": {"cell": {"a": 5.465, "c": 10.935}, "sites": [["Ga", "4a", 0, 0, 0], ["Al", "4b", 0, 0, 0.5], ["P", "8d", 0.2496, 0.25, 0.125]], "relaxed_in": "r²SCAN", "starting_structure": "a calculated one from the Alexandria database"}, "ground_state": {"method": "r²SCAN", "program": "our DFT code", "energy_above_hull_meV_per_atom": 4, "magnetic_order": "none"}, "notes_on_the_results": {"notes": ["Charges from +3 to −3 were calculated, in a supercell of 48 atoms whose images lie 10.2 Å apart. There, at one mean-value k-point, away from Γ, VASP relaxed 19 defect structures with PBEsol, and then, with r²SCAN, the best at each charge that the defect held. A relaxation stops, often at its first step in the second functional, once it is predicted to gain under 4 meV more in the first or 8 meV in the second, and that gain is counted. One that runs out of steps may have up to 50 meV left. The size correction (after Kumagai and Oba) uses a static permittivity of 10.4.", "Aligned by the mean electrostatic potential, HSE06's valence-band top lies 0.29 eV below r²SCAN's, and its conduction-band bottom 0.08 eV above r²SCAN's, whose gap is 1.92 eV with the supercell's settings. Unless it is said below, a deep level stays put while those edges move, so its depth changes by that edge's shift.", "The level (+3/+1) takes more than one electron at once, but there the charge +2 lies 0.01 eV higher, so near that a negative U isn't shown. The level (+1/−1) takes more than one electron at once, but there the charge 0 lies 0.00 eV higher, so near that a negative U isn't shown.", "At a charge of +3, its 2 nearest Ga (at first 2.37 Å away) move about 0.5 Å outwards, and its 2 nearest Al (at first 2.37 Å away) move about 0.55 Å outwards. At a charge of +1, its 2 nearest Ga (at first 2.37 Å away) move about 0.05 Å outwards, and its 2 nearest Al (at first 2.37 Å away) move about 0.05 Å inwards. At a charge of −1, its 2 nearest Ga (at first 2.37 Å away) move about 0.35 Å inwards, and its 2 nearest Al (at first 2.37 Å away) move about 0.25 Å inwards.", "At a charge of −3 it or the atoms near it can rearrange, but the best such structure that was found misses being stable by 0.19 eV where it comes nearest: one Al atom nearby moves 1.1 Å towards the site, and then has 2 Ga at 2.64 to 2.75 Å, 3 P at 2.67 to 2.75 Å and 1 Al at 2.69 Å.", "These energies put the crystal 4 meV per atom above its competing phases of other formulas, which is within the functional's error, so it is taken as level with them, which narrows the chemical potentials' range or fixes them.", "At a charge of −1 the defect can capture a hole from the valence-band top, which frees 1.45 eV. The atoms then move, by 4.9 amu^½ Å in mass-weighted distance, and give 0.53 eV to phonons, so the emission peaks at 0.92 eV. Of that relaxation, 0.05 eV is the correction for the cell's size, mostly for the ions' polarisation beyond it. The motion and its forces are only those within the cell. By the forces that set off that motion, the phonons' mean energy is 22 meV, and so the Huang–Rhys factor is 24. That makes the band 0.26 eV wide at half its height in the cold, and 0.40 eV at 300 K. The two states' parabolas cross 0.40 eV up, which is the classical barrier to capture without light. Any error in HSE06's gap passes into these energies. This capture is at the level (0/−1), 1.45 eV above the valence-band top and 0.84 eV below the conduction-band bottom. That isn't among the levels above, since the state at a charge of 0 misses being stable by 0.00 eV where it comes nearest. In that state, with one unpaired electron and 49% of the atoms' spin on two Ga, its 2 nearest Ga (at first 2.37 Å away) move about 0.15 Å inwards, and its 2 nearest Al (at first 2.37 Å away) move by up to 0.3 Å inwards. Stiff modes rule the phonons' mean energy, so the Huang–Rhys factor is a lower bound. In our tests in GaN, this method's emission peaks were 0.15 to 0.9 eV too low.", "That near the valence-band top, and at so high a charge, (+3/+1) may not lie in the gap at all, given the error of the correction for the cell's size.", "The size correction reaches 2.1 eV, so the energy at a charge of −3 is less sure. The level (+3/+1) lies inside r²SCAN's own valence band, and would leave the gap if it moved with that edge to HSE06's. Only the nearest neighbours are listed, so longer bonds may be left out.", "Another form of this crystal is 1 meV per atom lower, so this one may be unstable to a distortion that this supercell can't hold."]}, "run_times": {"this_property": ["Our DFT code, r²SCAN single point (8 atoms, 75 k-points): 6 s on 4 vCPUs (AMD EPYC).", "Our DFT code, HSE06 single point with band energies (8 atoms, 75 k-points, bands at 3 k-points): 28 s on 16 vCPUs (AMD EPYC).", "Our DFT code, r²SCAN single point with band energies (8 atoms, 147 k-points, bands at 4 k-points): 9 s on 4 vCPUs (AMD EPYC).", "Our DFT code, r²SCAN DFPT Γ-point phonons, permittivity and Born charges with their ground state (8 atoms, 5×5×5 k-mesh, further k-points of its own for the field's response): 27 s on 16 vCPUs (AMD EPYC).", "pydefect, finite-size charge corrections, 23 runs: 2 to 3 s each on 4 vCPUs (AMD EPYC), summing to 52 s.", "Its runs, timed or not, include those on the perfect crystal, and any on an element, but not those behind its hull of competing phases."]}}